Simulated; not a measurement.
{"formula": "Ca3Ge2As4", "space_group": "P2_1/c", "property": "point defect", "of": {"defect": "S on As's site", "site": ["As", "4e", 0.0027, 0.5595, 0.7453]}, "method": {"name": "r²SCAN supercell at one k-point, searched from several starting structures in PBEsol, corrected for its size, and set against HSE06's band edges", "program": "VASP 6.6.1, with our DFT code for the band edges and the permittivity, and pydefect 0.10.1 for the correction"}, "notes": ["Only the nearest neighbours are listed, so longer bonds may be left out."], "caution": "Some of these results are doubtful; see the notes after them.", "values": {"host_band_gap_eV": 1.22, "stable_charges": [1, -1], "further_charges_may_be_stable": true, "transition_levels": [{"charges": "+1/-1", "above_valence_band_eV": 0.95, "below_conduction_band_eV": 0.27}], "formation_energy_with_fermi_level_at_valence_band_top_eV": {"+1": 0.47, "-1": 2.37}, "formation_energy_with_fermi_level_in_mid_gap_eV": 1.08, "growth_for_these_energies": {"favours_the_defect": "most", "chemical_potentials_from_elements_at_0_K_eV": {"S": -2.28, "As": -0.12}, "in_equilibrium_with": ["elemental Ge", "solid GeAs from the Materials Project", "solid CaS from the Materials Project"]}}, "structure": {"cell": {"a": 7.311, "b": 17.932, "c": 7.271, "beta": 111.66}, "sites": [["Ca", "4e", 0.2176, 0.1833, 0.0127], ["Ca", "4e", 0.2556, 0.0583, 0.5115], ["Ca", "4e", 0.2627, 0.5616, 0.5022], ["Ge", "4e", 0.2096, 0.6271, 0.0311], ["Ge", "4e", 0.3185, 0.7409, 0.9205], ["As", "4e", 0.0027, 0.5595, 0.7453], ["As", "4e", 0.03, 0.6862, 0.2238], ["As", "4e", 0.4857, 0.1954, 0.7684], ["As", "4e", 0.4946, 0.0659, 0.2526]], "relaxed_in": "r²SCAN", "starting_structure": "a measured one from the Crystallography Open Database"}, "ground_state": {"method": "r²SCAN", "program": "our DFT code", "energy_above_hull_meV_per_atom": 0, "magnetic_order": "none"}, "notes_on_the_results": {"notes": ["Charges from +1 to −1 were calculated, in a supercell of 108 atoms whose images lie 12.1 Å apart. There, at one mean-value k-point, away from Γ, VASP relaxed twelve defect structures with PBEsol, and then, with r²SCAN, the best at each charge that the defect held. A relaxation stops, often at its first step in the second functional, once it is predicted to gain under 4 meV more in the first or 8 meV in the second, and that gain is counted. One that runs out of steps may have up to 50 meV left. The size correction (after Kumagai and Oba) uses a static permittivity of 16.3 to 17.7 by axis. Of three sites it is on the one that is lowest at a charge of +1, by 0.53 and 0.63 eV in PBEsol. Its other charges were started only there, and on another site its levels may differ. Of the four sites that As has, only three were calculated.", "Aligned by the mean electrostatic potential, HSE06's valence-band top lies 0.16 eV below r²SCAN's, and its conduction-band bottom 0.14 eV above r²SCAN's, whose gap is 0.92 eV with the supercell's settings. Unless it is said below, a deep level stays put while those edges move, so its depth changes by that edge's shift.", "The level (+1/−1) takes more than one electron at once, but there the charge 0 lies 0.07 eV higher with its electron self-trapped (and its self-interaction taken out), so near that a negative U isn't shown.", "At a charge of +1, it has 1 Ge at 2.37 Å, where As had 1 Ge at 2.40 Å. At a charge of −1, it has 5 Ca at 2.70 to 3.17 Å and 1 Ge at 2.99 Å, where As had 1 Ge at 2.40 Å and 3 Ca at 2.97 to 3.03 Å, and lies 0.6 Å off the site.", "The following capture's numbers are only for information, and aren't settled, since one of its two states is never stable. At a charge of 0 the defect can capture a hole from the valence-band top, which frees 1.02 eV. The atoms then move, by 3.8 amu^½ Å in mass-weighted distance, and give 0.55 eV to phonons, so the emission peaks at 0.47 eV. Of that relaxation, 0.04 eV is the correction for the cell's size, mostly for the ions' polarisation beyond it. The motion and its forces are only those within the cell. By the forces that set off that motion, the phonons' mean energy is 21 meV, and so the Huang–Rhys factor is 27. That makes the band 0.25 eV wide at half its height in the cold, and 0.41 eV at 300 K. The two states' parabolas cross 0.10 eV up, which is the classical barrier to capture without light. Any error in HSE06's gap passes into these energies. This capture is at the level (+1/0), 1.02 eV above the valence-band top and 0.20 eV below the conduction-band bottom. That isn't among the levels above, since the state at a charge of 0 misses being stable by 0.07 eV where it comes nearest. In that state the electron traps itself. 28% of its orbital is on one Ge, with 16% on one S and 22% in all on two As nearby. The Ge's bond to S, of 2.37 Å, lengthens by 0.29 Å, its 2 bonds to As, of 2.39 to 2.46 Å, lengthen by 0.06 Å, and its bond to Ge, of 2.43 Å, lengthens by 0.03 Å.", "With the Fermi level at the valence-band top, the formation energy is 1.49 eV at a charge of 0. By these runs that charge is never stable.", "The remaining notes are on the crystal's structure and ground state.", "At its size, the gap in r²SCAN is typically 20 to 40% too narrow, by our tests, and can be under half the real one."], "on_the_method": {"known_error": "Twenty donors' levels were 0.15 eV from measured ones on average, but the seven deeper than 0.1 eV were 0.4 off and the worst 1.4; formation energies were 0.5 eV off for Schottky and Frenkel pairs, nearly all in halides, and a like calculation of neutral oxygen vacancies was 0.8 eV off."}}, "run_times": {"this_property": ["Our DFT code, r²SCAN single point (36 atoms, 12 k-points): 30 s on 4 vCPUs (AMD EPYC).", "Our DFT code, HSE06 single point with band energies (36 atoms, 10 k-points, bands at 2 k-points): 5.3 min on 32 vCPUs (Intel Xeon).", "Our DFT code, r²SCAN single point with band energies (36 atoms, 24 k-points, bands at 4 k-points): 18 s on 16 vCPUs (AMD EPYC).", "Our DFT code, r²SCAN DFPT Γ-point phonons, permittivity and Born charges with their ground state (36 atoms, 24 k-points, 50-point k-mesh for the density and further k-points of its own for the field's response): 17 min on 16 vCPUs (Intel Xeon).", "pydefect, finite-size charge corrections, 27 runs: 2 to 6 s each on 4 vCPUs, summing to 94 s.", "Its runs, timed or not, include those on the perfect crystal, and any on an element, but not those behind its hull of competing phases."]}}